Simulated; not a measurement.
{"material": "WTeSe on ZrSeS", "family": "stacked monolayers of transition-metal dichalcogenides", "design": {"first": "ZrSeS", "second": "WTeSe"}, "what": "The band offsets of one monolayer on another. The barrier for an electron is the second sheet's conduction edge less the first's, and for a hole the first's valence edge less the second's. Where a sheet's two faces are of different elements, the one named last faces the other sheet. A polar sheet's free structure may be given either way up. No sheet's stability was tested. Structures are Cartesian, in Å.", "method": "Each free sheet is relaxed in r²SCAN+rVV10 within its structure type, after a rough relaxation in PBEsol. Its band edges against the vacuum are HSE06's, with r²SCAN's shift by spin–orbit coupling. A slightly strained common cell, relaxed in r²SCAN+rVV10, adds the dipole that joining makes. It stands for a twisted or incommensurate stack, on which the spacing and binding depend. The sheets' mixing of states and screening of each other are left out, as are excitons, and an alloy is one ordered cell. All is in VASP, without spin polarisation.", "check_against_measurements": {"summary": "Five measured barriers for electrons, all between dichalcogenides of Mo, W or Pt, were missed by 0.07 eV on average, and the difference between two that share a sheet by 0.13 eV, against 0.29 for predicting no change. Three are differences of excitons' energies that neglect their binding, so are probably too small (Baranowski 2017, Catanzaro 2023, Zhao 2024), one is converted from a valence offset (Li 2021, with Goryca 2019's gaps), and the only one from tunnelling spectra was missed by 0.26 eV (Zhang 2025). No polar sheet, no sheet of Zr, Hf or Pd, and no gap or binding energy was checked.", "properties": {"barrier for electrons": {"bar": "missed, with only five measured junctions and four independent changes, where it asks for six of each (their error in a change was 0.13 eV, against 0.29 for predicting none)", "least_change_taken_as_resolved": "0.3 eV"}}, "failed": {"barrier for holes": "an error in a change of 1.12 eV, against a bar of 0.35 and 1.07 for predicting no change, mostly through three doubtful measurements among nine"}}, "first": {"name": "ZrSeS", "formula": "ZrSeS", "structure_type": "octahedra, like CdI₂", "edges_against_the_facing_vacuum_eV": {"r2SCAN": {"valence": -6.17, "conduction": -5.092}, "HSE06": {"valence": -6.421, "conduction": -4.932}, "HSE06_with_spin_orbit_shift": {"valence": -6.305, "conduction": -4.929}}, "edges_in_this_cell's_zone": ["Γ", "M"], "gap_eV": 1.376, "least_direct_gap_eV": 1.981, "vacuum_rise_from_far_to_facing_side_eV": -0.084, "before_relaxing": {"symbols": ["S", "Zr", "Se"], "cell": [[3.6751, 0.0, 0.0], [-1.83755, 3.18273, 0.0], [0.0, 0.0, 17.151943]], "positions": [[-0.0, 2.12182, 7.0], [0.0, 0.0, 8.450097], [1.83755, 1.06091, 10.151943]]}, "relaxed": {"symbols": ["S", "Zr", "Se"], "cell": [[3.73564, 0.0, 0.0], [-1.86782, 3.235159, 0.0], [0.0, 0.0, 17.006284]], "positions": [[-0.0, 2.156773, 7.0], [-0.0, 0.0, 8.38677], [1.86782, 1.078386, 10.006284]]}}, "second": {"name": "WTeSe", "formula": "WTeSe", "structure_type": "trigonal prisms, like MoS₂", "edges_against_the_facing_vacuum_eV": {"r2SCAN": {"valence": -5.487, "conduction": -4.011}, "HSE06": {"valence": -5.675, "conduction": -3.876}, "HSE06_with_spin_orbit_shift": {"valence": -5.42, "conduction": -3.926}}, "edges_in_this_cell's_zone": ["K", "K"], "gap_eV": 1.493, "least_direct_gap_eV": 1.493, "vacuum_rise_from_far_to_facing_side_eV": 0.772, "before_relaxing": {"symbols": ["Se", "W", "Te"], "cell": [[3.3667, 0.0, 0.0], [-1.68335, 2.915648, 0.0], [0.0, 0.0, 17.626594]], "positions": [[-0.0, 1.943765, 7.0], [0.0, 0.0, 8.681272], [-0.0, 1.943765, 10.626594]]}, "relaxed": {"symbols": ["Se", "W", "Te"], "cell": [[3.420132, 0.0, 0.0], [-1.710066, 2.961921, 0.0], [0.0, 0.0, 17.471381]], "positions": [[-0.0, 1.974614, 7.0], [-0.0, 0.0, 8.614194], [-0.0, 1.974614, 10.471381]]}}, "alignment": "type II, with electrons in ZrSeS and holes in WTeSe, 0.57 eV apart", "barriers_from_first_into_second_eV": {"electron": 0.918, "hole": -0.801}, "stack": {"principal_strains": [[0.0192, 0.0192], [-0.0182, -0.0182]], "spacing_A": 3.395, "rigid_binding_meV_per_A2": 15.45, "rise_of_second_sheet_by_the_dipole_eV": -0.084, "before_relaxing": {"symbols": ["S", "Zr", "Se", "S", "Zr", "Se", "S", "Zr", "Se", "S", "Zr", "Se", "S", "Zr", "Se", "S", "Zr", "Se", "S", "Zr", "Se", "Se", "W", "Te", "Se", "W", "Te", "Se", "W", "Te", "Se", "W", "Te", "Se", "W", "Te", "Se", "W", "Te", "Se", "W", "Te", "Se", "W", "Te", "Se", "W", "Te"], "cell": [[10.073747, 0.0, 0.0], [-5.036873, 8.724121, 0.0], [0.0, 0.0, 23.816665]], "positions": [[4.31732, 0.830869, 10.006284], [6.47598, 1.246303, 8.619514], [5.036874, 2.90804, 7.0], [3.597766, 4.569778, 10.006284], [5.756427, 4.985212, 8.619514], [4.317321, 6.646949, 7.0], [0.719553, 2.077172, 10.006284], [2.878213, 2.492606, 8.619514], [1.439107, 4.154343, 7.0], [2.878213, 8.308687, 10.006284], [0.0, 0.0, 8.619514], [8.634641, 1.661737, 7.0], [-0.0, 5.816081, 10.006284], [2.15866, 6.231515, 8.619514], [0.719554, 7.893252, 7.0], [7.195533, 3.323475, 10.006284], [-0.719553, 3.738909, 8.619514], [-2.15866, 5.400646, 7.0], [-3.597767, 7.062384, 10.006284], [-1.439107, 7.477818, 8.619514], [2.15866, 0.415434, 7.0], [-1.368958, 5.016734, 13.345284], [-3.047915, 5.986081, 14.959478], [-1.368958, 5.016734, 16.816665], [1.988958, 5.016734, 13.345284], [0.31, 5.986081, 14.959478], [1.988958, 5.016734, 16.816665], [5.346874, 5.016734, 13.345284], [3.667916, 5.986081, 14.959478], [5.346874, 5.016734, 16.816665], [0.31, 2.108694, 13.345284], [-1.368958, 3.07804, 14.959478], [0.31, 2.108694, 16.816665], [3.667916, 2.108694, 13.345284], [1.988958, 3.07804, 14.959478], [3.667916, 2.108694, 16.816665], [7.025831, 2.108694, 13.345284], [5.346873, 3.07804, 14.959478], [7.025831, 2.108694, 16.816665], [-3.047915, 7.924774, 13.345284], [0.31, 0.17, 14.959478], [-3.047915, 7.924774, 16.816665], [0.31, 7.924774, 13.345284], [3.667916, 0.17, 14.959478], [0.31, 7.924774, 16.816665], [3.667916, 7.924774, 13.345284], [7.025831, 0.17, 14.959478], [3.667916, 7.924774, 16.816665]]}, "relaxed": {"symbols": ["S", "Zr", "Se", "S", "Zr", "Se", "S", "Zr", "Se", "S", "Zr", "Se", "S", "Zr", "Se", "S", "Zr", "Se", "S", "Zr", "Se", "Se", "W", "Te", "Se", "W", "Te", "Se", "W", "Te", "Se", "W", "Te", "Se", "W", "Te", "Se", "W", "Te", "Se", "W", "Te", "Se", "W", "Te", "Se", "W", "Te"], "cell": [[10.073747, 0.0, 0.0], [-5.036873, 8.724121, 0.0], [0.0, 0.0, 23.861438]], "positions": [[4.317171, 0.826438, 9.946494], [6.476608, 1.246669, 8.592342], [5.036846, 2.907914, 7.0], [3.597492, 4.570571, 9.947192], [5.755488, 4.985528, 8.592853], [4.31771, 6.646881, 7.000802], [0.724459, 2.075897, 9.934788], [2.879015, 2.49215, 8.592104], [1.440173, 4.15622, 7.000765], [2.872766, 8.312455, 9.941191], [0.000726, -0.000387, 8.590465], [8.634028, 1.661692, 7.001183], [0.002508, 5.817537, 9.949212], [2.158075, 6.233197, 8.592356], [0.718655, 7.893272, 7.000437], [7.199473, 3.327063, 9.944648], [-0.718319, 3.73935, 8.591477], [-2.157505, 5.400296, 7.00069], [-3.600769, 7.058412, 9.942551], [-1.438953, 7.476648, 8.5922], [2.159799, 0.415103, 7.000963], [-1.372036, 5.016614, 13.334907], [-3.048428, 5.986573, 14.974472], [-1.369316, 5.017355, 16.859475], [1.985456, 5.016815, 13.3347], [0.308509, 5.985741, 14.973354], [1.988462, 5.017148, 16.859402], [5.348224, 5.017376, 13.334203], [3.667894, 5.983186, 14.974529], [5.34705, 5.016601, 16.859183], [0.306544, 2.109101, 13.349182], [-1.37229, 3.078724, 14.976956], [0.309612, 2.10924, 16.861438], [3.665936, 2.111402, 13.336807], [1.988894, 3.079419, 14.976324], [3.668272, 2.109182, 16.859646], [7.025041, 2.103918, 13.339096], [5.346535, 3.078268, 14.973611], [7.025064, 2.108266, 16.85996], [-3.044919, 7.929101, 13.341377], [0.310925, 0.169356, 14.979195], [-3.046836, 7.924914, 16.860266], [0.311093, 7.92384, 13.332581], [3.670265, 0.171725, 14.974942], [0.310051, 7.924419, 16.859173], [3.671517, 7.922159, 13.343441], [7.025782, 0.167596, 14.975555], [3.667851, 7.923841, 16.860573]]}}, "run_times": ["r²SCAN+rVV10 relaxation of a free sheet in VASP, on 9×9 k-points, 2 runs (3 atoms): 325 to 398 s each on 16 vCPUs (AMD EPYC, Intel Xeon).", "r²SCAN and HSE06 bands of a free sheet in VASP, on 12×12 k-points (3 atoms): 125 s on 16 vCPUs (Intel Xeon).", "r²SCAN bands of a free sheet with spin–orbit coupling in VASP, on 24×24 k-points (3 atoms): 272 s on 16 vCPUs (AMD EPYC).", "r²SCAN and HSE06 bands of a free sheet in VASP, on 18×18 k-points (3 atoms): 241 s on 16 vCPUs (Intel Xeon).", "r²SCAN bands of a free sheet with spin–orbit coupling in VASP, on 36×36 k-points (3 atoms): 333 s on 16 vCPUs (AMD EPYC).", "r²SCAN+rVV10 search for the stack's spacing in VASP, on 2×2 k-points (48 atoms): 1,233 s on 16 vCPUs (AMD EPYC).", "r²SCAN+rVV10 relaxation of the stack in VASP, on 2×2 k-points (48 atoms): 1,760 s on 16 vCPUs (AMD EPYC).", "r²SCAN+rVV10 energy and dipole of the stack in VASP, on 2×2 k-points (48 atoms): 856 s on 16 vCPUs (AMD EPYC).", "r²SCAN+rVV10 energy and dipole of the stack's lower sheet in VASP, on 2×2 k-points (21 atoms): 334 s on 16 vCPUs (AMD EPYC).", "r²SCAN+rVV10 energy and dipole of the stack's upper sheet in VASP, on 2×2 k-points (27 atoms): 630 s on 16 vCPUs (AMD EPYC)."]}